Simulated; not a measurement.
{"formula": "BaZn2Bi2", "space_group": "Pnma", "property": "orbital make-up of the electronic states", "method": {"name": "r²SCAN+rVV10, with Löwdin's projections of the states", "program": "our DFT code", "known_error": "In our tests on 61 crystals, our DFT code and VASP agreed within 0.05 eV on a centre and 1 point on a share nine times in ten, but another choice of orbitals often changes a share by 10 to 60% of itself, and typically moves a centre by 0.1 eV, or by 0.3 for an early metal's d and 0.7 for a metal's p."}, "notes": ["Our DFT code projects the states on free atoms' orbitals, made orthogonal by Löwdin's method, and our own script averages over energy, so counts and shares are approximate.", "A shell's centre is the mean energy of the middle 80% of its filled states, over all its element's atoms, and its marks are the means around their 10% and 90% points. Its count includes its share of the bonds, so a formally empty shell has one too.", "In our tests against measurement (in arXiv:1505.05245 and arXiv:2007.11150), r²SCAN put the d states of Zn and Cd 1.6 to 3.2 eV too high.", "Energies are from the Fermi level, and states are counted down to −17 eV. A shell may have gaps between its marks, so its centre is a mean and needn't be a level. Weight in a distant band can pull a mark far out, and the centre too.", "Densities of states are of both spins, and are converged to about 5%, except beside narrow peaks and in dips. Those at the Fermi level are averaged over about 0.1 eV, so beside a steep edge they take in its tail.", "The rest of the states lies in shells that aren't named, such as most elements' outer s, or in no orbital, as between the atoms. Most metals' empty p shells aren't projected on, so their neighbours' counts and shares take in part of that weight.", "The empty d shell of Ba is projected on for the shares, and not for the counts.", "The d shell of Ba is wide enough to take in part of the neighbours' states, so its weight at the Fermi level can be too high.", "These states are calculated without spin–orbit coupling, which would split Ba 5p and Bi 6p."], "caution": "The crystal's structure or ground state is in some doubt; see the notes after the results.", "structure": {"cell": {"a": 10.625, "b": 4.617, "c": 11.865}, "sites": [["Ba", "4c", 0.258, 0.25, 0.183], ["Zn", "4c", 0.0638, 0.25, 0.8806], ["Zn", "4c", 0.0869, 0.25, 0.4615], ["Bi", "4c", 0.3459, 0.25, 0.4728], ["Bi", "4c", 0.4588, 0.25, 0.8308]], "relaxed_in": "r²SCAN+rVV10", "starting_structure": "a guess, made by putting other elements into another crystal's structure, and relaxing or resizing it with learned potentials"}, "values": {"filled_shells": {"Ba 5p": {"electrons_per_atom": 6.0, "centre_eV": -14.39, "lower_mark_eV": -14.5, "upper_mark_eV": -14.0}, "Zn 3d": {"electrons_per_atom": 10.0, "centre_eV": -7.78, "lower_mark_eV": -7.9, "upper_mark_eV": -7.6}, "Bi 6s": {"electrons_per_atom": 1.9, "centre_eV": -11.24, "lower_mark_eV": -11.9, "upper_mark_eV": -7.6}, "Bi 6p": {"electrons_per_atom": 4.6, "centre_eV": -2.64, "lower_mark_eV": -5.6, "upper_mark_eV": -0.9}}, "states_at_the_fermi_level_per_eV_per_atom": 0.021, "mean_states_per_eV_per_atom_in_ranges_from_the_fermi_level": {"−1.5 to 0 eV": 0.36, "−0.3 to 0 eV": 0.055, "0 to 0.3 eV": 0.031, "0 to 1.5 eV": 0.37}, "shares_at_the_fermi_level_percent": {"Bi 6p": 54, "Ba 5d": 17, "Bi 6s": 3, "Zn 3d": 1, "the rest": 25}, "states_at_the_fermi_level_per_eV_per_atom_of_its_element": {"Ba 5d": 0.018, "Zn 3d": 0.001, "Bi 6s": 0.002, "Bi 6p": 0.029}}, "ground_state": {"method": "r²SCAN+rVV10", "program": "our DFT code", "energy_above_hull_meV_per_atom": 17, "magnetic_order": "none"}, "notes_on_the_results": {"notes": ["Within 1.5 eV of the Fermi level the density of states, per eV and atom and averaged over about 0.1 eV, is highest (0.73) at +1.10 eV. Within 1.5 eV of the Fermi level it is lowest (0.016) at +0.05 eV.", "The remaining notes are on the crystal's structure and ground state.", "Learned potentials relaxed some other structures of this formula and put them higher, and DFT didn't calculate them, so one may still be lower.", "The ground state's bands, in r²SCAN+rVV10, touch or overlap only slightly, and that functional can close a real gap.", "Spin–orbit coupling takes the ground state's density of states at the Fermi level from 0.02 to 0.05 per eV per atom."]}, "run_times": {"this_property": ["Our DFT code, r²SCAN+rVV10 single point with density of states, 2 runs (20 atoms, 96 k-points, 588-point k-mesh for the density of states): 62 s to 2.8 min each on 16 vCPUs.", "Of these, the runs added for the analysis of the shells (methods run: r²SCAN+rVV10) used 45 vCPU-minutes.", "Of these, the runs added for the analysis of the Fermi level (methods run: r²SCAN+rVV10) used 17 vCPU-minutes.", "A calculation may also rest on runs that weren't added for it."]}}